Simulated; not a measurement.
{"formula": "InTe", "space_group": "R3m", "property": "Pockels effect", "method": {"name": "r²SCAN perturbation theory for χ⁽²⁾, the Raman tensors and the Born charges, and r²SCAN+rVV10 finite displacements for the vibrations at Γ, in a clamped cell at 0 K and at low optical frequency", "program": "The DFT code, with our own scripts for combining those by Veithen, Gonze and Ghosez's formula", "known_error": "In our tests on three crystals whose gaps in r²SCAN are under 1.5 eV, CdSe's r was 0.9 times the measured one, GaAs's 1.4 times, and CuCl's had the wrong sign."}, "notes": ["r is in Voigt's notation, with x along a and z along c. Symmetry gives the entries that aren't listed, and all change sign in the inverted crystal.", "Each largest value is over all polarisations of the light and directions of the field. The field's sense, which isn't given, is the one that makes r positive, and its parts' signs follow that.", "A field E changes the refractive index n by −n³rE/2.", "The values leave out spin–orbit coupling.", "The remaining notes are on the crystal's structure and ground state.", "Without spin–orbit coupling, a narrow gap in r²SCAN+rVV10 of a compound of Sb, Te, Hg or Tl can be too wide as well as too narrow."], "structure": {"cell": {"a": 4.312, "c": 26.659}, "sites": [["In", "3a", 0, 0, 0], ["In", "3a", 0, 0, 0.1042], ["Te", "3a", 0, 0, 0.2816], ["Te", "3a", 0, 0, 0.4894]], "relaxed_in": "r²SCAN+rVV10", "starting_structure": "a calculated one from the Open Quantum Materials Database"}, "values": {"largest_r_pm_per_V": 3.62, "largest_n3r_pm_per_V": 93.9, "largest_n3r_over_the_permittivity_along_the_field_pm_per_V": 8.06, "of_the_largest_r": {"light_polarised": "at θ = 83° from z and φ = 30° from x", "field": "at θ = 84° from z and φ = 30° from x", "electrons_part_pm_per_V": 3.4, "ions_part_pm_per_V": 0.22, "clamped_permittivity_along_the_field": 11.7, "vibrations_that_give_most": [{"frequency_cm-1": 141, "part_pm_per_V": 0.13, "kinetic_energy": "50% on Te and 50% on In"}, {"frequency_cm-1": 34, "part_pm_per_V": 0.11, "kinetic_energy": "51% on In and 49% on Te"}, {"frequency_cm-1": 144, "part_pm_per_V": -0.04, "kinetic_energy": "52% on In and 48% on Te"}]}, "r_pm_per_V": {"r22": -3.54, "r33": 0.48, "r51": 0.47, "r13": 0.35}, "electrons_parts_pm_per_V": {"r22": -3.39, "r33": 0.13, "r51": 0.24, "r13": 0.22}, "ions_parts_pm_per_V": {"r22": -0.16, "r33": 0.35, "r51": 0.23, "r13": 0.13}, "refractive_indices_for_light_polarised": {"across c": 2.962, "along c": 2.853}}, "ground_state": {"method": "r²SCAN+rVV10", "program": "dft", "energy_above_hull_meV_per_atom": 0, "magnetic_order": "none"}, "notes_on_the_results": {"notes": ["The electrons' response keeps r²SCAN's own gap, which is about 1.6 eV on its k-mesh, though a mesh can miss the band edges. The cell is clamped, as above its acoustic resonances, so the part that a piezoelectric strain adds is left out.", "The product n³r is largest for about the same light and field as r.", "The ratio of n³r to the clamped permittivity along the field is largest for about the same light and field as r."]}, "run_times": {"this_property": ["r²SCAN DFPT Raman tensors and χ⁽²⁾ with their ground state (4 atoms, 81 k-points, 864-point k-mesh for the density and further k-points of its own for the field's response): 2.1 min on 16 vCPUs (AMD EPYC).", "r²SCAN+rVV10 finite-difference Γ-point phonons with their ground state (4 atoms, 338 k-points): 25 s on 16 vCPUs (AMD EPYC).", "r²SCAN DFPT permittivity and Born charges with their ground state (4 atoms, 338 k-points, further k-points of its own for the field's response): 33 s on 16 vCPUs (AMD EPYC).", "Together these used 49 vCPU-minutes."]}}